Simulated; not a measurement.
{"formula": "GaSn2Bi", "space_group": "R3m", "property": "electric field gradients and quadrupole couplings", "method": {"name": "r²SCAN+rVV10", "program": "dft", "known_error": "In our tests on 74 crystals, 83 quadrupole couplings of various elements lay typically 10% from the measured ones, and within 25% four times in five, though small ones can be far off."}, "notes": ["The gradients are for atoms at rest. Vzz is the tensor's principal value of largest size. A coupling is the size of eQVzz/h, for the isotope's tabulated quadrupole moment Q (Stone, IAEA, INDC(NDS)-0833, 2021, and for Bi arXiv:2503.19488). A site's number counts its element's sites in the structure's order. The gradients are calculated with harder PAW data than usual, which can change the gradients at elements other than Bi by about a tenth.", "Spin–orbit coupling is left out, which can move the gradients at and beside Sn and Bi. In our tests it moved some heavy elements' by next to nothing, and Bi's in Bi₂Se₃ by over half."], "caution": "Some of these results are doubtful; see the notes after them.", "values": {"sites": {"Ga": {"Vzz_1e21_V_per_m2": 5.03, "asymmetry": 0.0, "isotope": "69Ga", "quadrupole_coupling_size_MHz": 20.8, "highest_NQR_line_MHz": 10.4}, "Sn1": {"Vzz_1e21_V_per_m2": 10.6, "asymmetry": 0.0}, "Sn2": {"Vzz_1e21_V_per_m2": 2.64, "asymmetry": 0.01}, "Bi": {"Vzz_1e21_V_per_m2": 21.3, "asymmetry": 0.0, "Vzz_axis": "along c (towards a neighbouring Ga)", "isotope": "209Bi", "quadrupole_coupling_size_MHz": 217, "highest_NQR_line_MHz": 36.2}}}, "structure": {"cell": {"a": 4.311, "c": 20.467}, "sites": [["Ga", "3a", 0, 0, 0], ["Sn", "3a", 0, 0, 0.3987], ["Sn", "3a", 0, 0, 0.5931], ["Bi", "3a", 0, 0, 0.8314]], "relaxed_in": "r²SCAN+rVV10", "starting_structure": "a calculated one from the Alexandria database"}, "ground_state": {"method": "r²SCAN+rVV10", "program": "dft", "energy_above_hull_meV_per_atom": 128, "magnetic_order": "none"}, "notes_on_the_results": {"notes": ["By Löwdin's projections, Bi's p orbital along the axis of Vzz holds 0.95 electrons, and the two across it 1.06 each on average. These counts move charge from anions to cations, so they compare only between sites with like neighbours, and to about 0.03 electron. In our tests an imbalance of under 0.2 electron followed the gradient poorly.", "At Ga, Sn1 and Sn2, a coarser mesh of k-points may change the gradient by up to a quarter, or by 0.04 × 10²¹ V/m² where it is small.", "The remaining notes are on the crystal's structure and ground state.", "The crystal's relaxation began in space group Cm with 4 atoms in the primitive cell, and ended within 0.03 Å of the higher symmetry of space group R3m."]}, "run_times": {"this_property": ["r²SCAN+rVV10 single point with electric field gradients, 2 runs (4 atoms, 800 eV cutoff): 2.9 min (3,610 k-points) and 6.5 min (9,464 k-points) on 16 vCPUs (Intel Xeon).", "r²SCAN+rVV10 single point (4 atoms, 2,048 k-points): 47 s on 16 vCPUs (Intel Xeon).", "Together these used 2.7 vCPU-hours."]}}